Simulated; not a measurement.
{"material": "amorphous As₄₂Ge₁₈Te₄₀", "nominal_atomic_percent": {"As": 42.0, "Ge": 18.0, "Te": 40.0}, "how_its_cells_were_made": "A learned potential (a NEP) cooled 6 melts of about 100 atoms (starting temperature 1200 K) at 0.7 K/ps, under 0.3 GPa, and another, PET-MAD, annealed them. VASP, in r²SCAN+rVV10 without spin, then relaxed each glass's atoms and volume at 0 K. The melts were cooled under a load, which was chosen to bring six trial glasses near their measured densities. So fast a quench leaves more disorder than a real glass has, and the composition may really crystallise or unmix.", "cell": "Number 4 of 6. One cell's values scatter about the glass's.", "atoms_in_the_cell": {"As": 42, "Ge": 18, "Te": 40}, "structure": {"method": "A learned potential's quench, last relaxed in r²SCAN+rVV10 by our DFT code.", "cubic_cell_side_angstrom": 14.541, "positions_angstrom": {"As": [[13.82, 6.79, 12.82], [9.49, 14.29, 5.75], [2.8, 3.34, 7.19], [2.71, 13.08, 11.04], [4.41, 3.45, 13.6], [13.84, 13.17, 13.6], [2.25, 8.8, 10.44], [7.7, 8.59, 9.45], [0.97, 7.95, 2.28], [7.45, 13.09, 6.61], [9.32, 4.15, 13.05], [11.77, 5.02, 7.29], [0.45, 0.45, 7.24], [7.29, 0.33, 3.6], [10.76, 7.37, 9.95], [10.69, 13.42, 14.2], [5.23, 14.27, 13.13], [8.24, 13.02, 14.29], [5.86, 13.14, 4.68], [6.21, 9.7, 7.76], [14.44, 3.06, 2.56], [14.49, 7.64, 5.95], [8.33, 10.83, 7.0], [2.85, 1.77, 4.02], [13.27, 14.45, 11.57], [3.69, 0.84, 11.46], [7.22, 12.4, 10.65], [13.54, 8.21, 3.75], [5.36, 1.3, 2.35], [1.09, 2.4, 5.7], [4.25, 1.57, 6.09], [14.38, 3.67, 13.38], [2.65, 2.78, 0.72], [14.21, 0.59, 0.53], [10.66, 12.77, 2.85], [14.08, 4.15, 4.78], [11.01, 11.25, 0.9], [10.71, 11.05, 4.65], [0.89, 4.62, 0.9], [1.69, 9.38, 6.07], [12.53, 2.15, 14.04], [1.3, 1.66, 13.53]], "Ge": [[6.03, 13.35, 8.67], [8.27, 13.07, 2.23], [10.99, 13.19, 11.71], [1.71, 12.85, 13.25], [8.82, 7.91, 5.88], [10.3, 5.04, 9.26], [8.69, 10.84, 9.46], [7.44, 6.89, 12.53], [0.21, 9.75, 0.74], [4.94, 5.43, 0.38], [5.96, 1.73, 14.5], [11.22, 2.62, 7.05], [1.7, 7.08, 12.21], [11.51, 6.44, 3.66], [13.2, 6.98, 10.38], [2.74, 14.19, 6.52], [12.22, 3.4, 1.58], [13.12, 10.61, 4.15]], "Te": [[10.07, 7.18, 12.46], [7.14, 4.46, 11.57], [8.87, 14.46, 10.75], [10.29, 2.26, 2.89], [14.39, 9.19, 9.55], [11.29, 12.71, 6.8], [4.32, 5.25, 2.9], [6.75, 11.17, 3.07], [1.56, 5.87, 4.89], [11.06, 10.85, 10.53], [0.3, 13.07, 9.92], [3.39, 13.86, 0.46], [2.0, 4.65, 11.29], [10.87, 3.18, 11.09], [12.8, 9.08, 13.69], [8.56, 10.43, 0.13], [9.6, 8.25, 3.28], [4.34, 5.33, 9.91], [7.26, 6.6, 0.57], [3.56, 7.46, 14.07], [13.88, 4.86, 8.95], [7.89, 4.95, 8.18], [12.09, 1.47, 4.86], [3.88, 12.12, 7.7], [2.21, 13.78, 3.96], [2.22, 10.36, 13.74], [1.63, 1.9, 9.05], [14.11, 11.88, 2.09], [6.38, 3.51, 3.4], [14.5, 11.34, 6.24], [6.14, 8.06, 5.75], [8.55, 1.92, 14.41], [8.83, 5.24, 5.57], [2.71, 9.38, 3.64], [3.1, 7.27, 8.43], [5.51, 1.22, 9.53], [11.78, 5.87, 1.04], [12.27, 1.06, 8.74], [8.71, 1.86, 7.13], [6.04, 8.79, 11.48]]}}, "density": {"method": "The volume that VASP's r²SCAN+rVV10 gave after the learned potential's quench.", "known_error": "It was about 4% under the measured density in 32 chalcogenide glasses and films.", "g_per_cm3": 5.16}, "thermal_conductivity": {"method": "Calculated by the harmonic theory of Allen and Feldman, in r²SCAN+rVV10 without spin, by our plane-wave PAW DFT code. That relaxed the cell's atoms again at its volume, to 0.003 eV/Å, and found its force constants by perturbation theory, at 300 eV and Γ. They were interpolated to 4×4×4 wavevectors, with the long-ranged forces of the Born charges. A mode's diffusivity sums its couplings to the others by the heat flux, and we gave that sum's delta function a Gaussian's standard deviation of 0.36 meV, which is four spacings of the lower half of the modes. The modes have Bose–Einstein statistics, and the structure is frozen at every temperature. Anharmonicity, the long free paths of sound waves, any electrons' heat and a film's interfaces are left out.", "known_error": "It usually reads low, and it failed its check on changes. For about 35 chalcogenide glasses and films at room temperature, it gave a median of about 0.75 of the measured value, and 0.6 to 1.15 for eight in ten. Most bulk selenides read about 0.7, as did Ge₂Sb₂Te₅, the best-measured film, while one laboratory's films and two Te-rich glasses mostly read high. It followed the changes among bulk Ge–Ga–Se glasses, but among like tellurides it did worse than assuming none. Other temperatures are unchecked, and many such glasses soften or crystallise below 600 K.", "at_300_k_w_per_m_k": 0.129, "along_x_y_and_z_at_300_k_w_per_m_k": [0.124, 0.134, 0.129], "by_temperature_w_per_m_k": {"100 K": 0.119, "150 K": 0.125, "200 K": 0.127, "250 K": 0.128, "300 K": 0.129, "400 K": 0.13, "500 K": 0.13, "600 K": 0.13}}, "dielectric_response": {"method": "Perturbation theory in r²SCAN+rVV10 by our DFT code, on one shifted k-point, with the ions' part from the harmonic modes at Γ. One soft mode can dominate that part in a cell.", "known_error": "These weren't checked against measurements, and defect levels in a quenched cell's gap can inflate them. In 99 chalcogenide cells the electronic constant was a median 6% above that of a method in VASP, and the static one 9%. In this cell, the program warned that the k-points may be too few for this response.", "electronic_dielectric_constant": 15.0, "static_dielectric_constant": 22.4, "mean_born_charges_e": {"As": 0.2, "Ge": 1.83, "Te": -1.04}}, "run_times": ["r²SCAN+rVV10 relaxation, perturbation theory with a field and Allen–Feldman sums in our DFT code (100 atoms): 1,108 s on 16 vCPUs (AMD EPYC)."]}